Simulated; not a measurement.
{"formula": "La5In3", "space_group": "I4/mcm", "property": "electric field gradients and quadrupole couplings", "method": {"name": "r²SCAN", "program": "dft", "known_error": "In our tests on 74 crystals, none a known magnet or with a U, 83 quadrupole couplings lay typically 10% from the measured ones, but small ones can be far off, and in four salts with nearly degenerate d orbitals Fe's Mössbauer splittings were mostly 1.6 to 3 times too large."}, "notes": ["The gradients are for atoms at rest. Vzz is the tensor's principal value of largest size. A coupling is the size of eQVzz/h, for the isotope's tabulated quadrupole moment Q (Stone, IAEA, INDC(NDS)-0833, 2021). A site's number counts its element's sites in the structure's order.", "Spin–orbit coupling is left out, which can move the gradients at and beside In. In our tests it moved some heavy elements' by next to nothing, and Bi's in Bi₂Se₃ by over half.", "The gradients are those of the magnetic state, whose order, uneven filling of the orbitals or slight distortion can give a site a gradient or an asymmetry that the structure's symmetry forbids. Where it makes a site's atoms differ, the largest is given. An NQR line leaves out the hyperfine field of that order, which would split it.", "The remaining notes are on the crystal's structure and ground state.", "r²SCAN can give a metal moments that are too large, or that the real one lacks, and can choose the wrong order."], "caution": "Some of these results are doubtful; see the notes after them.", "values": {"sites": {"La1": {"Vzz_1e21_V_per_m2": 27.9, "asymmetry": 0.0, "isotope": "139La", "quadrupole_coupling_size_MHz": 139, "highest_NQR_line_MHz": 29.8}, "La2": {"Vzz_1e21_V_per_m2": -8.3, "asymmetry": 0.67, "isotope": "139La", "quadrupole_coupling_size_MHz": 41.3, "highest_NQR_line_MHz": 8.44}, "In1": {"Vzz_1e21_V_per_m2": 15.0, "asymmetry": 0.0, "Vzz_axis": "along c (towards a neighbouring In)", "isotope": "115In", "quadrupole_coupling_size_MHz": 281, "highest_NQR_line_MHz": 46.8}, "In2": {"Vzz_1e21_V_per_m2": 1.42, "asymmetry": 0.01, "Vzz_axis": "along c", "isotope": "115In", "quadrupole_coupling_size_MHz": 26.5, "highest_NQR_line_MHz": 4.42}}}, "structure": {"cell": {"a": 12.976, "c": 6.306}, "sites": [["La", "4b", 0, 0.5, 0.25], ["La", "16k", 0.0869, 0.2195, 0], ["In", "4a", 0, 0, 0.25], ["In", "8h", 0.1601, 0.6601, 0]], "relaxed_in": "r²SCAN", "starting_structure": "a calculated one, made by putting other elements into a structure from the Materials Project or the Crystallography Open Database and relaxing it with the learned potential PET-OMat"}, "ground_state": {"method": "r²SCAN", "program": "dft", "energy_above_hull_meV_per_atom": 0, "magnetic_order": "ferromagnetic"}, "notes_on_the_results": {"notes": ["By Löwdin's projections, In1's p orbital along the axis of Vzz holds 0.64 electrons, and the two across it 0.87 each on average; In2's p orbital along the axis of Vzz holds 0.84 electrons, and the two across it 0.82 each on average. These counts move charge from anions to cations, so they compare only between sites with like neighbours, and to about 0.03 electron. In our tests such counts followed large changes of a gradient, but not always those of about 10%.", "At La1 and La2, a coarser mesh of k-points may change the gradient by up to a quarter, or by 0.04 × 10²¹ V/m² where it is small.", "The remaining notes are on the crystal's structure and ground state.", "Learned potentials relaxed some other structures of this formula and put them higher, and DFT didn't calculate them, so one may still be lower."]}, "run_times": {"this_property": ["r²SCAN single point with electric field gradients, 2 runs (16 atoms, spin-polarised): 69 s (160 k-points) and 2.5 min (360 k-points) on 16 vCPUs (AMD EPYC).", "r²SCAN single point (16 atoms, 160 k-points, spin-polarised): 97 s on 16 vCPUs (AMD EPYC).", "Together these used 84 vCPU-minutes."]}}